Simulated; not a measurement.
{"material": "amorphous Ge₁₀Sb₈Te₈₂", "nominal_atomic_percent": {"Ge": 10.0, "Sb": 8.0, "Te": 82.0}, "how_its_cells_were_made": "A learned potential (a NEP) cooled 6 melts of about 100 atoms (starting temperature 1200 K) at 0.7 K/ps, under 0.3 GPa, and another, PET-MAD, annealed them. VASP, in r²SCAN+rVV10 without spin, then relaxed each glass's atoms and volume at 0 K. The melts were cooled under a load, which was chosen to bring six trial glasses near their measured densities. So fast a quench leaves more disorder than a real glass has, and the composition may really crystallise or unmix.", "cell": "Number 2 of 6. One cell's values scatter about the glass's.", "atoms_in_the_cell": {"Ge": 10, "Sb": 8, "Te": 82}, "structure": {"method": "A learned potential's quench, last relaxed in r²SCAN+rVV10 by our DFT code.", "cubic_cell_side_angstrom": 15.298, "positions_angstrom": {"Ge": [[11.0, 1.78, 8.03], [10.66, 13.82, 12.96], [7.03, 12.26, 13.83], [6.84, 8.69, 15.1], [14.69, 0.49, 9.13], [8.82, 2.1, 11.4], [0.87, 14.17, 12.47], [4.73, 11.7, 8.04], [7.31, 7.37, 10.01], [14.34, 14.33, 14.25]], "Sb": [[11.94, 6.11, 6.92], [1.43, 6.15, 3.34], [9.94, 14.14, 4.83], [8.0, 5.46, 11.75], [2.3, 4.97, 12.08], [2.92, 15.13, 7.81], [11.63, 2.87, 3.54], [11.45, 10.42, 6.87]], "Te": [[2.13, 5.32, 0.18], [11.8, 10.54, 10.28], [7.72, 0.68, 5.03], [8.05, 14.99, 1.53], [10.39, 4.33, 10.84], [13.64, 12.31, 6.86], [5.27, 12.21, 2.38], [15.09, 3.75, 12.75], [0.32, 0.43, 6.74], [13.83, 11.85, 4.07], [14.31, 6.22, 9.93], [7.87, 8.92, 2.19], [12.5, 12.45, 14.19], [13.86, 6.61, 3.12], [11.47, 4.36, 14.67], [3.96, 2.71, 12.73], [12.98, 1.27, 14.46], [14.1, 9.07, 1.61], [4.9, 6.35, 9.63], [1.6, 6.71, 6.17], [1.36, 3.26, 3.65], [5.06, 10.52, 14.51], [9.5, 0.26, 9.47], [14.53, 2.46, 1.94], [2.48, 8.08, 15.16], [11.72, 0.76, 12.02], [13.44, 13.57, 9.95], [14.47, 5.0, 15.19], [11.79, 8.69, 0.2], [11.19, 10.96, 4.01], [9.62, 3.98, 7.63], [9.64, 12.14, 11.22], [5.79, 9.51, 7.04], [1.77, 8.46, 12.53], [4.31, 2.87, 5.52], [14.69, 8.72, 8.83], [3.62, 15.27, 5.01], [3.83, 2.52, 8.3], [12.97, 7.35, 13.36], [4.75, 6.25, 3.19], [1.99, 1.94, 14.71], [4.13, 10.9, 10.49], [7.9, 11.94, 1.74], [7.65, 4.69, 14.66], [5.25, 14.48, 13.81], [10.8, 14.93, 2.15], [1.34, 0.95, 10.87], [11.96, 0.54, 5.93], [7.8, 10.92, 5.54], [6.11, 13.39, 11.33], [9.29, 7.72, 8.27], [9.22, 12.11, 7.61], [13.16, 2.62, 9.23], [4.93, 2.94, 2.16], [14.55, 9.58, 12.63], [6.99, 9.49, 11.45], [7.81, 6.83, 5.86], [14.09, 14.85, 3.03], [4.36, 5.87, 5.96], [8.97, 3.26, 4.91], [13.42, 4.25, 5.32], [1.29, 4.54, 9.35], [2.18, 11.8, 7.27], [0.49, 13.78, 1.09], [10.31, 7.07, 4.73], [10.96, 7.97, 10.73], [6.03, 13.93, 8.15], [0.48, 12.3, 10.67], [7.72, 3.51, 1.93], [8.84, 8.82, 13.45], [2.0, 9.7, 3.17], [3.7, 0.6, 1.18], [5.5, 6.44, 14.74], [4.83, 9.1, 2.99], [5.82, 13.31, 5.15], [8.63, 15.3, 14.09], [2.79, 13.01, 13.86], [14.07, 8.14, 6.14], [10.69, 5.13, 1.92], [3.37, 8.6, 8.87], [2.04, 12.09, 4.53], [6.49, 3.49, 10.44]]}}, "density": {"method": "The volume that VASP's r²SCAN+rVV10 gave after the learned potential's quench.", "known_error": "It was about 4% under the measured density in 32 chalcogenide glasses and films.", "g_per_cm3": 5.64}, "thermal_conductivity": {"method": "Calculated by the harmonic theory of Allen and Feldman, in r²SCAN+rVV10 without spin, by our plane-wave PAW DFT code. That relaxed the cell's atoms again at its volume, to 0.003 eV/Å, and found its force constants by perturbation theory, at 300 eV and Γ. They were interpolated to 4×4×4 wavevectors. The long-ranged forces of the Born charges are left out in this cell, where the filled and empty levels at that k-point, which may be a defect's, lie within 0.5 eV, and the levels there are smeared by 0.05 eV. A mode's diffusivity sums its couplings to the others by the heat flux, and we gave that sum's delta function a Gaussian's standard deviation of 0.25 meV, which is four spacings of the lower half of the modes. The modes have Bose–Einstein statistics, and the structure is frozen at every temperature. Anharmonicity, the long free paths of sound waves, any electrons' heat and a film's interfaces are left out.", "known_error": "It usually reads low, and it failed its check on changes. For about 35 chalcogenide glasses and films at room temperature, it gave a median of about 0.75 of the measured value, and 0.6 to 1.15 for eight in ten. Most bulk selenides read about 0.7, as did Ge₂Sb₂Te₅, the best-measured film, while one laboratory's films and two Te-rich glasses mostly read high. It followed the changes among bulk Ge–Ga–Se glasses, but among like tellurides it did worse than assuming none. Other temperatures are unchecked, and many such glasses soften or crystallise below 600 K.", "cautions": ["Some of these results are doubtful; see the notes after them."], "at_300_k_w_per_m_k": 0.137, "along_x_y_and_z_at_300_k_w_per_m_k": [0.131, 0.137, 0.142], "by_temperature_w_per_m_k": {"100 K": 0.13, "150 K": 0.134, "200 K": 0.135, "250 K": 0.136, "300 K": 0.137, "400 K": 0.137, "500 K": 0.137, "600 K": 0.137}, "notes_on_the_results": {"cautions": ["In this cell, some interpolated modes away from Γ are imaginary, and are left out."]}}, "run_times": ["r²SCAN+rVV10 relaxation, perturbation theory and Allen–Feldman sums in our DFT code (100 atoms): 3,789 s on 16 vCPUs (AMD EPYC)."]}